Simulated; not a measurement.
{"formula": "BaNiSn2Ge", "space_group": "I4mm", "property": "band gap", "method": {"name": "HSE06, without phonons or spin–orbit coupling", "program": "dft", "known_error": "In our tests HSE06 closed several narrow gaps, of up to 0.3 eV, and an optical one of 0.75 eV. A zero can also be false where the real crystal has a lower symmetry."}, "structure": {"cell": {"a": 4.701, "c": 10.723}, "sites": [["Ba", "2a", 0, 0, 0], ["Ni", "2a", 0, 0, 0.3521], ["Sn", "4b", 0, 0.5, 0.2469], ["Ge", "2a", 0, 0, 0.5737]], "relaxed_in": "r²SCAN", "starting_structure": "a calculated one from the Open Quantum Materials Database"}, "values": {"band_gap_eV": 0.0, "band_gap_with_spin_orbit_eV": null}, "ground_state": {"method": "r²SCAN", "program": "dft", "energy_above_hull_meV_per_atom": 48, "band_gap_eV": 0.0, "band_gap_with_spin_orbit_eV": 0.0, "magnetic_order": "none"}, "notes_on_the_results": {"notes": ["HSE06 with spin–orbit coupling wasn't run, since so plain a metal would have no gap with it either."]}, "run_times": {"this_property": ["HSE06 single point with band energies (5 atoms, 147 k-points, bands at 9 k-points): 20 s on 16 vCPUs (AMD EPYC)."]}}